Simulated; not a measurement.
{"material": "amorphous SiO₂/largely crystalline HfO₂ with an oxide layer of Li", "family": "dipole layers between amorphous silica and largely crystalline hafnia", "design": {"dopant": "Li", "codopant": null, "share": 50}, "added_cations_1e14_per_cm2": {"Li": 7.26}, "method": "Learned potentials made this structure. NEP89 quenched the two films, and PET-MAD relaxed them, and then, with every mass set to 25 u, melted the middle of the stack at 5000 K, held it at 3200 K for 4.5 ps, cooled it to 1400 K in 9 ps and then to 100 K, and relaxed it. r²SCAN at 500 eV (PAW, Γ point, dipole correction) then relaxed it for up to 12 steps, towards 0.12 eV/Å. Atoms tagged 0 stayed where the potentials put them, and those tagged 2 moved as one body. The undoped stacks' and crystalline oxides' values were calculated beforehand in the DFT code, with the same PAW files. A threshold shift is the vacuum step of a blank, which is the same stack with a layer of HfO₂, less this stack's.", "check_against_measurements": "This method missed its check: for six elements, differences between mean shifts were 0.32 V off, where 0.25 was allowed and predicting no change gives 0.44. That supports a large change's direction, and not its size. The other quantities are unchecked. No measured shift was compared for Li.", "limits": "There is no silicon channel, gate metal or fixed charge, and the layer was put at the interface by hand. The potentials have no explicit long-range electrostatics. PET-MAD's energies favour large dipoles more than r²SCAN's do, so it probably exaggerates differences between layers. The slab's free faces can set its gap. The melt's height is fixed by an assumed volume for each oxide, which the added thickness mostly repeats.", "note": "This is one small glass. Its step scatters from glass to glass by 0.6 to 1.2 V, depending on the layer, so only the mean of many is a prediction. A state's shares are as the DFT code divides it among the atoms, and another division would give other shares.", "zero_of_the_shifts": "The blank only adds HfO₂ to HfO₂, which should shift nothing, yet its vacuum step lies 0.26 ± 0.05 V from that of the stack with no layer, for an unknown cause. So the zero of these shifts is unsure by about that much, and those from the blank were mostly more negative than the measured ones.", "threshold_shift_of_all_cells_V": {"mean": -0.852, "standard_error": 0.079, "cells": 126, "mean_from_the_stack_with_no_layer": -0.586}, "r2SCAN": {"vacuum_step_hafnia_less_silica_eV": -0.843, "slab_gap_eV": 3.671, "highest_filled_state_shares": {"O": 0.92, "Si": 0.06, "Hf": 0.0, "Li": 0.02}, "lowest_empty_state_shares": {"O": 0.39, "Si": 0.0, "Hf": 0.6, "Li": 0.01}, "threshold_shift_V": 0.046, "largest_force_left_eV_per_angstrom": 0.082, "dopants": {"Li": {"effective_coordination_number": 2.75, "oxygen_bond_angstrom": 1.923, "share_of_its_oxygens_on_Si": 0.74, "share_of_its_oxygens_on_Hf": 0.37}}, "Si_O_Si_bridges": 44, "oxygens_on_one_Si": 8, "O_O_bonds": 0}, "structure_from_the_learned_potentials": {"cell_angstrom": [10.5, 10.5, 27.0], "elements": "O Si O O Si O O O Si O O O Si Si O O Si O O Si Si Si O O O O O O O Si Si O O Si O Si Si O Si O O O O O O O Si O O Si O Si O Si O Si O O O Si O O O Si O O Si Si O O O O O O Hf O O Hf O Hf O Hf O O Hf O O O O O O Hf O O Hf Hf O O Hf O Hf O O O O O O Hf Hf Hf O Hf O Hf Hf O Hf O O O O Hf O O O Hf Hf O O Hf O O O Hf O O Hf O O O Hf O O O O Li O Li Li Li O Li Li Li Li O", "tags": "111010011110011110000000011011011100110100001000111110100110100100001011222122221211212122112121111122112111112221121122112212211222121112221221111111111111", "positions_angstrom": [[0.44, 8.443, 12.303], [9.517, 9.278, 11.959], [5.878, 6.036, 9.068], [5.727, 4.44, 7.149], [4.929, 8.839, 11.127], [9.86, 3.636, 5.75], [4.069, 10.345, 7.488], [7.482, 7.665, 10.156], [1.488, 2.272, 13.557], [7.025, 3.951, 9.61], [5.748, 7.929, 12.163], [3.89, 1.062, 5.146], [5.192, 7.603, 5.934], [5.938, 1.119, 10.669], [1.084, 4.556, 9.879], [3.232, 5.74, 8.937], [1.622, 5.967, 9.138], [2.062, 2.992, 5.498], [9.553, 6.292, 5.908], [6.739, 4.906, 8.307], [4.602, 10.347, 5.943], [10.162, 10.208, 6.376], [0.714, 2.523, 7.686], [4.682, 3.587, 5.062], [3.867, 2.398, 7.404], [8.351, 8.267, 12.526], [2.198, 1.165, 12.531], [0.279, 1.008, 5.578], [8.828, 2.234, 8.808], [8.441, 8.592, 9.243], [3.622, 2.554, 5.785], [1.462, 7.105, 10.286], [4.874, 1.564, 11.876], [7.269, 7.309, 11.781], [6.201, 0.14, 6.111], [4.479, 6.776, 8.777], [1.05, 6.99, 11.895], [0.566, 1.676, 10.079], [4.22, 1.172, 8.43], [3.165, 1.131, 9.605], [7.399, 4.626, 5.174], [4.439, 8.884, 5.236], [8.222, 4.952, 7.621], [5.248, 6.187, 5.139], [5.657, 1.527, 9.123], [1.017, 6.368, 7.615], [5.783, 4.693, 5.557], [9.318, 7.638, 8.243], [10.456, 5.77, 11.887], [0.225, 4.278, 11.318], [3.705, 9.63, 11.898], [3.728, 0.607, 12.612], [9.586, 0.176, 12.602], [8.778, 4.847, 6.074], [5.97, 10.013, 10.69], [7.301, 9.563, 6.613], [8.658, 9.953, 5.834], [1.108, 3.546, 12.523], [3.525, 5.392, 18.254], [10.303, 7.266, 6.999], [7.328, 1.862, 11.059], [10.142, 0.188, 7.93], [4.367, 7.405, 7.304], [8.186, 2.888, 10.122], [7.586, 9.566, 8.216], [0.325, 8.695, 6.345], [10.347, 1.604, 8.697], [0.586, 2.57, 6.07], [9.291, 3.602, 11.053], [6.732, 8.081, 6.211], [9.401, 9.345, 10.3], [4.364, 7.968, 9.881], [8.789, 9.465, 19.924], [5.29, 6.743, 20.123], [1.791, 8.217, 21.509], [3.488, 8.098, 18.063], [3.532, 1.821, 21.933], [0.037, 0.38, 20.403], [5.283, 4.213, 19.926], [0.037, 5.629, 20.41], [8.783, 5.374, 16.33], [5.292, 8.216, 21.513], [5.262, 5.396, 16.315], [8.823, 0.034, 16.284], [7.038, 0.379, 20.41], [1.787, 7.922, 16.1], [7.036, 1.818, 21.938], [7.01, 1.11, 14.478], [0.04, 9.512, 21.876], [1.788, 6.742, 20.121], [8.726, 2.576, 16.253], [8.75, 3.947, 17.744], [1.786, 1.493, 20.117], [0.199, 1.839, 14.416], [8.784, 2.965, 21.514], [1.805, 9.403, 17.758], [3.533, 0.127, 18.199], [0.093, 8.116, 18.063], [7.052, 1.364, 16.416], [5.278, 7.848, 16.228], [1.784, 2.964, 21.51], [7.043, 9.512, 21.886], [1.78, 5.393, 16.22], [6.964, 2.889, 17.97], [3.539, 7.072, 21.933], [5.29, 0.07, 16.336], [3.346, 2.867, 17.548], [5.241, 3.915, 17.678], [10.372, 1.318, 16.352], [7.033, 6.65, 16.709], [0.036, 1.818, 21.934], [3.538, 5.629, 20.408], [8.789, 6.743, 20.122], [3.642, 1.356, 16.091], [1.797, 4.113, 17.829], [8.787, 1.496, 20.121], [0.006, 6.702, 16.692], [8.78, 7.806, 16.282], [3.542, 9.515, 21.884], [0.041, 7.07, 21.937], [0.238, 2.884, 17.644], [8.78, 9.243, 17.82], [5.295, 9.463, 19.928], [5.288, 1.492, 20.124], [7.034, 5.371, 18.258], [8.791, 8.216, 21.511], [7.037, 5.628, 20.411], [0.045, 5.398, 18.266], [7.021, 8.073, 18.1], [3.537, 0.379, 20.407], [7.027, 4.261, 21.887], [1.794, 9.464, 19.923], [2.626, 2.705, 14.65], [5.284, 2.967, 21.512], [7.06, 0.09, 18.232], [0.049, 0.13, 18.223], [5.275, 9.263, 17.833], [8.778, 4.215, 19.929], [7.042, 7.069, 21.938], [1.784, 4.214, 19.927], [3.552, 6.714, 16.664], [0.03, 4.261, 21.884], [3.533, 4.264, 21.884], [5.328, 2.612, 16.028], [7.229, 5.783, 12.098], [1.717, 8.277, 14.04], [2.109, 6.673, 13.059], [5.851, 10.089, 14.499], [8.646, 1.263, 13.583], [1.752, 0.473, 10.666], [1.787, 0.357, 16.256], [1.975, 5.018, 13.953], [2.046, 2.66, 9.365], [6.189, 4.919, 11.033], [5.635, 2.172, 13.981], [4.16, 0.53, 14.154]]}, "structure_after_r2SCAN": {"cell_angstrom": [10.5, 10.5, 27.0], "elements": "O Si O O Si O O O Si O O O Si Si O O Si O O Si Si Si O O O O O O O Si Si O O Si O Si Si O Si O O O O O O O Si O O Si O Si O Si O Si O O O Si O O O Si O O Si Si O O O O O O Hf O O Hf O Hf O Hf O O Hf O O O O O O Hf O O Hf Hf O O Hf O Hf O O O O O O Hf Hf Hf O Hf O Hf Hf O Hf O O O O Hf O O O Hf Hf O O Hf O O O Hf O O Hf O O O Hf O O O O Li O Li Li Li O Li Li Li Li O", "tags": "111010011110011110000000011011011100110100001000111110100110100100001011222122221211212122112121111122112111112221121122112212211222121112221221111111111111", "positions_angstrom": [[0.507, 8.508, 12.223], [9.57, 9.327, 11.932], [5.886, 6.042, 9.067], [5.727, 4.44, 7.149], [4.96, 8.887, 11.08], [9.86, 3.636, 5.75], [4.069, 10.345, 7.488], [7.507, 7.666, 10.166], [1.642, 2.523, 13.253], [7.03, 3.968, 9.619], [5.785, 8.035, 12.157], [3.89, 1.062, 5.146], [5.192, 7.603, 5.934], [6.041, 1.14, 10.542], [1.012, 4.633, 9.731], [3.25, 5.73, 8.932], [1.646, 6.009, 9.08], [2.062, 2.992, 5.498], [9.553, 6.292, 5.908], [6.739, 4.906, 8.307], [4.602, 10.347, 5.943], [10.162, 10.208, 6.376], [0.714, 2.523, 7.686], [4.682, 3.587, 5.062], [3.867, 2.398, 7.404], [8.394, 8.335, 12.525], [2.288, 1.33, 12.306], [0.279, 1.008, 5.578], [8.855, 2.295, 8.743], [8.451, 8.597, 9.236], [3.622, 2.554, 5.785], [1.488, 7.193, 10.166], [4.961, 1.69, 11.659], [7.296, 7.385, 11.798], [6.201, 0.14, 6.111], [4.479, 6.776, 8.777], [1.115, 7.071, 11.77], [0.554, 1.678, 10.078], [4.22, 1.172, 8.43], [3.185, 1.133, 9.615], [7.399, 4.626, 5.174], [4.439, 8.884, 5.236], [8.222, 4.952, 7.621], [5.248, 6.187, 5.139], [5.707, 1.52, 9.007], [1.017, 6.368, 7.615], [5.783, 4.693, 5.557], [9.318, 7.638, 8.243], [10.455, 5.908, 11.776], [0.226, 4.427, 11.185], [3.737, 9.724, 11.801], [3.8, 0.762, 12.388], [9.7, 0.226, 12.544], [8.778, 4.847, 6.074], [6.014, 10.036, 10.61], [7.301, 9.563, 6.613], [8.658, 9.953, 5.834], [1.3, 3.751, 12.205], [3.73, 5.799, 17.727], [10.303, 7.266, 6.999], [7.447, 1.823, 10.951], [10.142, 0.188, 7.93], [4.367, 7.405, 7.304], [8.236, 2.932, 10.071], [7.586, 9.566, 8.216], [0.325, 8.695, 6.345], [10.347, 1.604, 8.697], [0.586, 2.57, 6.07], [9.302, 3.694, 11.008], [6.732, 8.081, 6.211], [9.407, 9.365, 10.278], [4.386, 7.972, 9.876], [8.992, 9.864, 19.393], [5.493, 7.141, 19.592], [1.994, 8.616, 20.978], [3.703, 8.482, 17.53], [3.735, 2.22, 21.402], [0.239, 0.779, 19.872], [5.486, 4.612, 19.396], [0.24, 6.028, 19.879], [9.01, 5.741, 15.793], [5.495, 8.615, 20.983], [5.456, 5.766, 15.771], [9.001, 0.408, 15.797], [7.241, 0.777, 19.879], [2.009, 8.294, 15.586], [7.238, 2.217, 21.407], [7.143, 1.442, 14.037], [0.243, 9.911, 21.345], [1.991, 7.141, 19.59], [8.92, 2.948, 15.783], [8.954, 4.345, 17.226], [1.989, 1.892, 19.586], [0.296, 2.158, 14.014], [8.987, 3.364, 20.983], [1.996, 9.741, 17.238], [3.72, 0.518, 17.682], [0.3, 8.484, 17.517], [7.244, 1.749, 15.962], [5.49, 8.23, 15.686], [1.987, 3.363, 20.98], [7.246, 9.911, 21.356], [2.004, 5.743, 15.701], [7.161, 3.292, 17.482], [3.742, 7.471, 21.402], [5.53, 0.443, 15.933], [3.557, 3.258, 17.138], [5.445, 4.317, 17.164], [10.55, 1.677, 15.941], [7.25, 7.013, 16.114], [0.239, 2.216, 21.403], [3.74, 6.028, 19.877], [8.992, 7.142, 19.591], [3.835, 1.672, 15.779], [2.002, 4.499, 17.32], [8.99, 1.894, 19.59], [0.209, 7.069, 16.134], [8.999, 8.178, 15.748], [3.745, 9.913, 21.354], [0.244, 7.469, 21.406], [0.439, 3.278, 17.168], [8.978, 9.597, 17.296], [5.498, 9.862, 19.397], [5.491, 1.89, 19.593], [7.239, 5.772, 17.702], [8.994, 8.615, 20.98], [7.24, 6.027, 19.88], [0.254, 5.799, 17.733], [7.234, 8.425, 17.541], [3.74, 0.778, 19.876], [7.23, 4.659, 21.357], [1.997, 9.862, 19.393], [2.767, 3.039, 14.306], [5.487, 3.365, 20.982], [7.287, 0.458, 17.748], [0.236, 0.49, 17.732], [5.506, 9.587, 17.336], [8.981, 4.614, 19.399], [7.244, 7.467, 21.408], [1.987, 4.612, 19.396], [3.774, 7.093, 16.124], [0.232, 4.659, 21.353], [3.736, 4.662, 21.354], [5.49, 2.969, 15.566], [7.22, 5.873, 12.181], [2.006, 8.556, 13.632], [2.274, 6.773, 12.82], [6.027, 10.401, 14.154], [8.832, 1.549, 13.262], [1.717, 0.436, 10.618], [1.953, 0.711, 15.793], [2.3, 5.134, 13.806], [2.047, 2.654, 9.398], [6.26, 5.033, 11.006], [5.741, 2.478, 13.602], [4.265, 0.75, 13.905]]}, "run_times": ["melt and quench of 2 cells with the learned potential PET-MAD, 64 runs (156 atoms): 1,979 to 5,468 s each on 4 vCPUs (AMD EPYC, Intel Xeon).", "r²SCAN relaxation, 126 runs (156 atoms): 79 to 797 s each on 16 vCPUs (AMD EPYC, Intel Xeon).", "HSE06 single point, 4 runs (156 atoms): 360 to 636 s each on 16 vCPUs (AMD EPYC, Intel Xeon)."]}